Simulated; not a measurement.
{"formula": "La4C2Se", "space_group": "R-3m", "property": "orbital make-up of the electronic states", "method": {"name": "r²SCAN+rVV10, with Löwdin's projections of the states", "program": "our DFT code", "known_error": "In our tests on 61 crystals, our DFT code and VASP agreed within 0.05 eV on a centre and 1 point on a share nine times in ten, but another choice of orbitals often changes a share by 10 to 60% of itself, and typically moves a centre by 0.1 eV, or by 0.3 for an early metal's d and 0.7 for a metal's p."}, "notes": ["Our DFT code projects the states on free atoms' orbitals, made orthogonal by Löwdin's method, and our own script averages over energy, so counts and shares are approximate.", "A shell's centre is the mean energy of the middle 80% of its filled states, over all its element's atoms, and its marks are the means around their 10% and 90% points. Its count includes its share of the bonds, so a formally empty shell has one too.", "Energies are from the Fermi level, and states are counted down to −12 eV, or −17 for La 5d, C 2p and Se 4p. A shell may have gaps between its marks, so its centre is a mean and needn't be a level. Weight in a distant band can pull a mark far out, and the centre too.", "Densities of states are of both spins, and are converged to about 5%, except beside narrow peaks and in dips. Those at the Fermi level are averaged over about 0.1 eV, so beside a steep edge they take in its tail.", "The rest of the states lies in shells that aren't named, such as most elements' outer s, or in no orbital, as between the atoms. Most metals' empty p shells aren't projected on, so their neighbours' counts and shares take in part of that weight.", "The d shell of La is wide enough to take in part of the neighbours' states, so its weight in the filled states and at the Fermi level can be too high.", "The f shell of La is empty in the free atom, so its count is mixed in from other states, and its weight in the filled states and at the Fermi level depends much on the projection.", "These states are calculated without spin–orbit coupling, which would split Se 4p."], "structure": {"cell": {"a": 3.904, "c": 42.129}, "sites": [["La", "6c", 0, 0, 0.1173], ["La", "6c", 0, 0, 0.2848], ["C", "6c", 0, 0, 0.4199], ["Se", "3a", 0, 0, 0]], "relaxed_in": "r²SCAN+rVV10", "starting_structure": "a calculated one from the Alexandria database"}, "values": {"filled_shells": {"La 5d": {"electrons_per_atom": 2.0, "centre_eV": null, "lower_mark_eV": null, "upper_mark_eV": -0.5}, "La 4f": {"electrons_per_atom": 0.2, "centre_eV": -1.84, "lower_mark_eV": -5.6, "upper_mark_eV": -0.6}, "C 2p": {"electrons_per_atom": 3.2, "centre_eV": -1.57, "lower_mark_eV": -2.5, "upper_mark_eV": -1.1}, "Se 4p": {"electrons_per_atom": 4.5, "centre_eV": -3.69, "lower_mark_eV": -4.5, "upper_mark_eV": -2.3}}, "states_at_the_fermi_level_per_eV_per_atom": 0.52, "mean_states_per_eV_per_atom_in_ranges_from_the_fermi_level": {"−1.5 to 0 eV": 0.7, "−0.3 to 0 eV": 0.38, "0 to 0.3 eV": 0.55, "0 to 1.5 eV": 0.67}, "shares_at_the_fermi_level_percent": {"La 5d": 73, "C 2p": 7, "La 4f": 6, "Se 4p": 2, "the rest": 11}, "states_at_the_fermi_level_per_eV_per_atom_of_its_element": {"La 5d": 0.67, "La 4f": 0.055, "C 2p": 0.14, "Se 4p": 0.077}}, "ground_state": {"method": "r²SCAN+rVV10", "program": "our DFT code", "energy_above_hull_meV_per_atom": 42, "magnetic_order": "none"}, "notes_on_the_results": {"notes": ["Part of La 5d lies far down, among the s bands, which pull its lower mark down to −8.4 eV, and can pull its centre too, which comes out at −2.37 eV, so neither is given as a value.", "Within 1.5 eV of the Fermi level the density of states, per eV and atom and averaged over about 0.1 eV, is highest (2.08) at −1.40 eV. It stays above half of that from −1.78 to −1.12 eV, which reaches beyond those 1.5 eV. Within 1.5 eV of the Fermi level it is lowest (0.15) at −0.80 eV."]}, "run_times": {"this_property": ["Our DFT code, r²SCAN+rVV10 single point with density of states (7 atoms, 11×11×11 k-mesh, 19×19×19 k-mesh for the density of states): 49 s on 16 vCPUs (AMD EPYC)."]}}